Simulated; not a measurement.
{"series": "A molecule parts over two of the surface's atoms (the etchant: HX; the proton's relay: none; the surface: bare β-Mo₂N(001); the earlier steps: 2 × HX on one N; the atoms to which its halves are drawn: Mo and NH₂)", "what_changes": "the halogen X", "about": "These values are gathered from the members' own records, and the series may have further members that aren't given here. A pair of members is compared in the methods that have both. The methods disagree on it if two put it in opposite orders, each by more than any stated margin, and it's otherwise too close to tell if one is within that margin. Signs are counted likewise. A percentage is null where the mean size is within the margin. Agreement between methods doesn't show that they're right.", "quantities": [{"quantity": "the reaction energy, in eV", "methods_and_checks": ["Plane-wave PAW DFT on slabs in the DFT code, with no zero-point terms. A learned potential proposed the structures, r²SCAN+rVV10 converged them, and any other method is a single point on those. This sort of step hasn't been checked against measurements. Where 17 saddles from the same search were set against experiments, mostly for small molecules on silicon and metals, r²SCAN+rVV10's energy from the gas was off by 0.38 eV on average (70% of their mean size), and too low in 16. In a related check of 14 measured bonds of H, O, Cl and I atoms to metals, r²SCAN+rVV10 overbound by a mean 12% (28% in the four with a halogen), where RPBE erred by 5%. RPBE has no dispersion term, so can put a state that dispersion binds, as it does a large adsorbed molecule, far too high. The methods' agreement is therefore also counted without it."], "members": [{"member": "F", "note": "Its own record lists a doubt. It's to the lowest product found. The path's own is +0.35 eV in r²SCAN+rVV10.", "r²SCAN+rVV10": 0.0, "rev-vdW-DF2": 0.08, "RPBE": -0.17}, {"member": "Cl", "note": "Its own record lists a doubt.", "r²SCAN+rVV10": -0.67, "rev-vdW-DF2": -0.6, "RPBE": -0.65}, {"member": "Br", "note": "Its own record lists a doubt.", "r²SCAN+rVV10": -0.93, "rev-vdW-DF2": -0.82, "RPBE": -0.83}], "agreement": {"margin": 0.03, "all methods but RPBE": {"on_each_member's_sign": {"agree": 2, "disagree": 0, "too_close_to_tell": 1}, "on_each_pair's_order": {"agree": 3, "disagree": 0}}, "all methods": {"on_each_member's_sign": {"agree": 2, "disagree": 1}, "on_each_pair's_order": {"agree": 3, "disagree": 0}}, "rev-vdW-DF2 against r²SCAN+rVV10": {"on_each_member's_sign": {"agree": 2, "disagree": 0, "too_close_to_tell": 1}, "on_each_pair's_order": {"agree": 3, "disagree": 0}, "mean_difference": 0.0867, "mean_absolute_difference_as_percent_of_the_mean_size": 16.3, "mean_absolute_difference_in_changes_between_members_as_percent_of_their_mean_size": 4.3}, "RPBE against r²SCAN+rVV10": {"on_each_member's_sign": {"agree": 2, "disagree": 0, "too_close_to_tell": 1}, "on_each_pair's_order": {"agree": 3, "disagree": 0}, "mean_difference": -0.0167, "mean_absolute_difference_as_percent_of_the_mean_size": 18.1, "mean_absolute_difference_in_changes_between_members_as_percent_of_their_mean_size": 29.0}}}]}